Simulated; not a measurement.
{"formula": "VWMo2", "space_group": "Fm-3m", "property": "surface energy and work function", "of": {"face": "(1 1 1)", "termination": "half a plane of V, with Mo at 0.90 Å beneath it as cut"}, "method": {"name": "r²SCAN on a slab", "program": "dft", "known_error": "In our r²SCAN tests, work functions were 0.2 eV too low on average and up to 0.7 (37 faces of 16 crystals), and five elements' mean surface energies within 21% of measurement; compounds' are untested."}, "notes": ["The surface stress is rough: in our test on one face of a metal, it went from 0.8 to 1.9 N/m with the mesh and the thickness.", "The cut leaves half of one plane on each side, and a face that ends in a whole plane can have very different values.", "The cut breaks 23.8 V–Mo (2.70 Å), 17.9 Mo–Mo (3.11 Å), 17.9 V–W (3.11 Å) and 11.9 W–Mo (2.70 Å) bonds per nm², for the two new faces together.", "The slab is bare and stoichiometric. A learned potential (PET-OMat) chose its cut and starting positions, from which r²SCAN relaxed it. A reconstruction may have been missed, and no other thickness was tried.", "The values leave out spin–orbit coupling."], "structure": {"cell": {"a": 6.227}, "sites": [["V", "4a", 0, 0, 0], ["W", "4b", 0.5, 0.5, 0.5], ["Mo", "8c", 0.25, 0.25, 0.25]], "relaxed_in": "r²SCAN", "starting_structure": "a calculated one from the Open Quantum Materials Database", "slab": {"atoms": 32, "thickness_A": 14.4, "surface_cell": {"a": 4.4, "b": 7.63, "gamma": 90.0}}}, "values": {"surface_energy_J_per_m2": 3.44, "work_function_eV": 3.95, "tensile_surface_stress_averaged_over_directions_N_per_m": 1.9, "outer_atoms_move_out_from_slab_middle_A": {"V": -0.35}}, "ground_state": {"method": "r²SCAN", "program": "dft", "energy_above_hull_meV_per_atom": 0, "magnetic_order": "none"}, "notes_on_the_results": {"notes": ["Another cut of this face gives 3.44 J/m², as the mean of its two sides."]}, "run_times": {"this_property": ["The learned potential PET-OMat, first guess at the structure, which DFT may not use (4 atoms): 9 s on 4 vCPUs (AMD EPYC).", "The learned potential PET-OMat, screening and relaxations of candidate slabs, 3 runs (at most 112 atoms): from 22 s (1 face) to 56 s (8 faces) on 16 vCPUs, summing to 1.8 min.", "r²SCAN relaxation in a fixed cell, 5 runs (cell with vacuum): from 31 s (20 atoms, 81 k-points, 4 steps) to 94 s (40 atoms, 45 k-points, 8 steps) on 16 vCPUs (Intel Xeon), summing to 4.5 min.", "r²SCAN single point, 6 runs: from 37 s (8 atoms, 1,911 k-points) to 2.1 min (40 atoms, 91 k-points, cell with vacuum) on 16 vCPUs, summing to 5.9 min.", "r²SCAN single point, 4 runs: from 42 s (4 atoms, 3,211 k-points) to 81 s (4 atoms, 3,510 k-points) on 4 vCPUs (Intel Xeon), summing to 4.0 min.", "Together these used 3.5 vCPU-hours.", "These runs were for 5 cuts of its faces together."]}}